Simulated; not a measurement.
{"formula": "Cs2TlRhBr6", "space_group": "Fm-3m", "property": "spin–orbit splittings at the band edges", "method": {"name": "r²SCAN with spin–orbit coupling", "program": "dft", "known_error": "In our tests on 11 semiconductors with no atom heavier than tellurium, r²SCAN's split-off energies were typically 5% under the measured ones (in Carrier and Wei, arXiv:cond-mat/0403409), while its gaps are usually too narrow, and its spin splittings have had only one test against measurement (Sakano et al., arXiv:1205.3005)."}, "notes": ["The bands, and so the gap, were made self-consistent with spin–orbit coupling, with no atom moved.", "The crystal has an inversion, which with time reversal keeps every level twofold, so no band's spins are split.", "The remaining notes are on the crystal's structure and ground state.", "In our tests on compounds of Rh, Ir, Pd, Pt or Au with oxygen or a halogen, the gap in r²SCAN+rVV10 was typically 30 to 50% narrower than HSE06's, which may itself be too wide.", "With spin–orbit coupling a gap in r²SCAN+rVV10 is usually too narrow, so it needn't be nearer the real one than the gap without."], "structure": {"cell": {"a": 11.058}, "sites": [["Cs", "8c", 0.25, 0.25, 0.25], ["Tl", "4a", 0, 0, 0], ["Rh", "4b", 0.5, 0.5, 0.5], ["Br", "24e", 0.2742, 0, 0]], "relaxed_in": "r²SCAN+rVV10", "starting_structure": "a calculated one from the Alexandria database"}, "values": {"r²SCAN_gap_without_the_coupling_eV": 1.6, "r²SCAN_gap_with_the_coupling_eV": 1.35, "valence_top_at": "X", "conduction_bottom_at": "L", "valence_spin_splitting_meV": 0, "valence_spin_splitting_coefficient_α_eV_Å": 0, "conduction_spin_splitting_meV": 0, "conduction_spin_splitting_coefficient_α_eV_Å": 0}, "ground_state": {"method": "r²SCAN+rVV10", "program": "dft", "energy_above_hull_meV_per_atom": 13, "magnetic_order": "none"}, "notes_on_the_results": {"notes": ["Without the coupling, neither edge is a threefold level that lies clear of the other bands, so no split-off energy is given."]}, "run_times": {"this_property": ["r²SCAN single point, 2 runs (10 atoms): 6 s (3×3×3 k-mesh) and 14 s (5×5×5 k-mesh) on 4 vCPUs (Intel Xeon).", "r²SCAN single point with band energies, 2 runs (10 atoms, 3×3×3 k-mesh): 17 s (bands at 17 k-points) and 19 s (bands at 22 k-points) on 4 vCPUs (Intel Xeon).", "r²SCAN+SOC single point with band energies (10 atoms, 3×3×3 k-mesh, with a search for the band edges over many further k-points): 10 s on 16 vCPUs (Intel Xeon).", "Together these used 6.4 vCPU-minutes."]}}